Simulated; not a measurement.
{"formula": "MnSn", "space_group": "P6/mmm", "property": "altermagnetism and spin splitting", "method": {"name": "r²SCAN", "program": "dft", "known_error": "Its classing of a given order agreed with a second analysis for all 137 antiferromagnets in our tests, so it is as sure as the calculated order and structure."}, "notes": ["The values leave out spin–orbit coupling.", "The remaining notes are on the crystal's structure and ground state.", "r²SCAN puts grey tin, the reference for Sn, about 0.1 eV per atom too far below white tin, the metal (against the real difference in Mehl et al., arXiv:2010.07168). So a metal's formation energy can be about 0.1 eV too high for each Sn atom, as our fit to measured intermetallics also finds, with a wide scatter. That changes its energy above the hull only where elemental Sn is a competing phase.", "r²SCAN can give a metal moments that are too large, or that the real one lacks, and can choose the wrong order.", "r²SCAN's large moments on Mn made several metals' volumes over 5% too large in our tests."], "caution": "The crystal's structure or ground state is in some doubt; see the notes after the results.", "values": {"is_altermagnet": false, "largest_spin_moment_within_a_sphere_μB": 3.54}, "structure": {"cell": {"a": 5.524, "c": 4.559}, "sites": [["Mn", "3f", 0.5, 0, 0], ["Sn", "1a", 0, 0, 0], ["Sn", "2d", "1/3", "2/3", 0.5]], "relaxed_in": "r²SCAN", "starting_structure": "a calculated one from the Open Quantum Materials Database"}, "ground_state": {"method": "r²SCAN", "program": "dft", "energy_above_hull_meV_per_atom": 10, "magnetic_order": "antiferromagnetic"}, "notes_on_the_results": {"notes": ["In the calculated order, spins are opposed in 1/3 of the Mn–Mn pairs at 2.76 Å. The real crystal's pattern can be another.", "It isn't an altermagnet, since a translation takes one spin's atoms to the other's, which makes the two spins' bands the same at every k-point. None of the orders that were searched is one.", "The remaining notes are on the crystal's structure and ground state.", "In its magnetic order, a distortion strains the crystal by up to 0.3% and shifts atoms by up to 0.05 Å, which is averaged out in the structure that is given."]}}